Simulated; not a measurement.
{"formula": "Sr2MnReN4", "space_group": "Pmmn", "property": "band gap", "method": {"name": "HSE06, without phonons or spin–orbit coupling", "program": "dft", "known_error": "In our tests on 44 magnetic insulators of 3d metals, HSE06 missed the measured gap, mostly an edge of absorption, by 0.7 eV on average, and was usually too wide."}, "notes": ["HSE06 with spin–orbit coupling isn't set up here for magnets.", "Spin–orbit coupling, which is left out, may change this gap.", "Coordinates of k are in the reciprocal axes of the conventional cell.", "The remaining notes are on the crystal's structure and ground state.", "r²SCAN can give a metal moments that are too large, or that the real one lacks, and can choose the wrong order."], "caution": "Some of these results are doubtful; see the notes after them.", "values": {"band_gap_eV": 0.25, "gap_type": "indirect", "valence_top_at": "zone-boundary point k = (0.5, 0.5, 0.5)", "conduction_bottom_at": "Γ", "least_direct_gap_eV": 0.8, "least_direct_gap_at": "zone-boundary point k = (0.5, 0.5, 0.5)", "band_gap_with_spin_orbit_eV": null}, "structure": {"origin_choice": 2, "cell": {"a": 5.779, "b": 7.112, "c": 6.131}, "sites": [["Sr", "4e", 0.25, 0.0025, 0.2409], ["Mn", "2a", 0.25, 0.25, 0.7824], ["Re", "2b", 0.25, 0.75, 0.7985], ["N", "4e", 0.25, 0.524, 0.6541], ["N", "4f", 0.5074, 0.25, 0.0007]], "relaxed_in": "r²SCAN", "starting_structure": "a calculated one from the Alexandria database"}, "ground_state": {"method": "r²SCAN", "program": "dft", "energy_above_hull_meV_per_atom": 35, "band_gap_eV": 0.0, "band_gap_with_spin_orbit_eV": 0.0, "magnetic_order": "antiferromagnetic"}, "notes_on_the_results": {"notes": ["HSE06 can hold up moments and open a false gap in a compound of a 4d or 5d metal that is really a metal, as many ruthenates and molybdates are.", "The remaining notes are on the crystal's structure and ground state.", "Without a U, r²SCAN may turn an insulating nitride with moments into a metal: in our tests HSE06 opened a gap of over 0.3 eV in 12 of 40 such metals."]}, "run_times": {"this_property": ["HSE06 single point with band energies, 3 runs (16 atoms, 64 k-points, spin-polarised): from 72 s to 3.0 min (both of those: bands at 5 k-points) on 16 vCPUs (Intel Xeon), summing to 5.5 min.", "PBEsol+U single point, 2 runs (16 atoms, 12 k-points, spin-polarised): 42 to 45 s each on 4 vCPUs (Intel Xeon).", "PBEsol+U search for the lowest filling of the orbitals (16 atoms, 12 k-points, spin-polarised, light settings): 17 s on 4 vCPUs (Intel Xeon).", "Together these used 95 vCPU-minutes."]}}